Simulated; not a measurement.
{"formula": "Pt3SnBi5", "space_group": "P2/m", "property": "electric field gradients and quadrupole couplings", "method": {"name": "r²SCAN+rVV10", "program": "dft", "known_error": "These runs use's own PAW data, which differ from the ground state's."}, "notes": ["Spin–orbit coupling is left out, which can move the gradients at and beside Pt, Sn and Bi. In our tests it moved some heavy elements' by next to nothing, and Bi's in Bi₂Se₃ by over half."], "caution": "Some of these results are doubtful; see the notes after them.", "values": {"sites": {"Pt1": {"Vzz_1e21_V_per_m2": 2.28, "asymmetry": 0.66}, "Pt2": {"Vzz_1e21_V_per_m2": 2.45, "asymmetry": 0.76}, "Pt3": {"Vzz_1e21_V_per_m2": -7.1, "asymmetry": 0.65}, "Pt4": {"Vzz_1e21_V_per_m2": -6.23, "asymmetry": 0.89}, "Sn": {"Vzz_1e21_V_per_m2": -12.2, "asymmetry": 0.77}, "Bi1": {"Vzz_1e21_V_per_m2": 12.2, "asymmetry": 0.93, "Vzz_axis": "towards a neighbouring Bi", "isotope": "209Bi", "quadrupole_coupling_size_MHz": 125, "highest_NQR_line_MHz": 19.2}, "Bi2": {"Vzz_1e21_V_per_m2": -15.9, "asymmetry": 0.52, "Vzz_axis": "at 82° to its shortest bond (to Pt)", "isotope": "209Bi", "quadrupole_coupling_size_MHz": 162, "highest_NQR_line_MHz": 26.4}, "Bi3": {"Vzz_1e21_V_per_m2": -11.9, "asymmetry": 0.98, "isotope": "209Bi", "quadrupole_coupling_size_MHz": 121, "highest_NQR_line_MHz": 18.5}, "Bi4": {"Vzz_1e21_V_per_m2": 15.6, "asymmetry": 0.84, "Vzz_axis": "towards a neighbouring Bi", "isotope": "209Bi", "quadrupole_coupling_size_MHz": 159, "highest_NQR_line_MHz": 24.9}, "Bi5": {"Vzz_1e21_V_per_m2": 15.0, "asymmetry": 0.67, "Vzz_axis": "towards a neighbouring Bi", "isotope": "209Bi", "quadrupole_coupling_size_MHz": 154, "highest_NQR_line_MHz": 24.6}}}, "structure": {"cell": {"a": 6.794, "b": 4.082, "c": 16.766, "beta": 90.36}, "sites": [["Pt", "1a", 0, 0, 0], ["Pt", "1h", 0.5, 0.5, 0.5], ["Pt", "2m", 0.0055, 0, 0.6668], ["Pt", "2n", 0.4932, 0.5, 0.829], ["Sn", "2m", 0.3563, 0, 0.7386], ["Bi", "2m", 0.3653, 0, 0.0723], ["Bi", "2m", 0.3703, 0, 0.4007], ["Bi", "2n", 0.1339, 0.5, 0.903], ["Bi", "2n", 0.1398, 0.5, 0.5712], ["Bi", "2n", 0.1415, 0.5, 0.24]], "relaxed_in": "r²SCAN+rVV10", "starting_structure": "a calculated one from the Alexandria database"}, "ground_state": {"method": "r²SCAN+rVV10", "program": "dft", "energy_above_hull_meV_per_atom": 16, "magnetic_order": "none"}, "notes_on_the_results": {"notes": ["The gradients are for atoms at rest. Vzz is the tensor's principal value of largest size. A coupling is the size of eQVzz/h, for the isotope's tabulated quadrupole moment Q (Stone, IAEA, INDC(NDS)-0833, 2021, and for Bi arXiv:2503.19488). A site's number counts its element's sites in the structure's order.", "At Bi2, a coarser mesh of k-points changes the gradient by 6%.", "By Löwdin's projections in the DFT code, Bi2's p orbital along the axis of Vzz holds 1.11 electrons, and the two across it 1.06 each on average; Bi4's p orbital along the axis of Vzz holds 0.97 electrons, and the two across it 1.08 each on average; Bi5's p orbital along the axis of Vzz holds 0.98 electrons, and the two across it 1.08 each on average. These counts move charge from anions to cations, so they compare only between sites with like neighbours, and to about 0.03 electron. In our tests an imbalance of under 0.2 electron followed the gradient poorly.", "The gradient at Pt1, Pt2, Pt3 and Pt4 is what is left of large parts that cancel.", "At Pt1, Pt2, Pt3, Pt4 and Sn, a coarser mesh of k-points may change the gradient by up to a quarter, or by 0.04 × 10²¹ V/m² where it is small.", "We haven't compared a gradient at Pt1, Pt2, Pt3 and Pt4 with measurement, so the known error doesn't cover it.", "Where the asymmetry is near 1, Vzz's sign and axis say little."]}, "run_times": {"this_property": ["r²SCAN+rVV10 single point with electric field gradients (18 atoms, 400 k-points): 53 s on 16 vCPUs (Intel Xeon).", "r²SCAN+rVV10 single point with electric field gradients on a coarser k-mesh as a check (18 atoms, 192 k-points): 2.4 min on 4 vCPUs (Intel Xeon).", "r²SCAN+rVV10 single point (18 atoms, 192 k-points): 40 s on 16 vCPUs (Intel Xeon).", "Together these used 34 vCPU-minutes."]}}